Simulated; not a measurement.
{"title": "Dissociative adsorption, on bare β-Si₃N₄(0001): SiH₃(NiPr₂) dissociates at its bond to NiPr₂", "sort": "dissociative adsorption", "process": "Steps of this sort occur in chemical vapour and atomic layer deposition. These molecules and this surface are one of many combinations that were calculated for comparison, and need not be a working process.", "equation": "SiH₃(NiPr₂) → SiH₃* + NiPr₂*", "notation": "A star marks what is bound to the surface. NiPr₂ is diisopropylamido.", "surface": "bare β-Si₃N₄(0001)", "molecules": ["SiH₃(NiPr₂), (diisopropylamino)silane (DIPAS)"], "series": [{"series": "on several surfaces: SiH₃(NiPr₂) dissociates at its bond to NiPr₂", "what_changes": "the surface", "here": "bare β-Si₃N₄(0001)"}], "method": {"slab": "The slab was cut from the bulk crystal, with five atomic planes. Its lowest layers are held at the bulk's places, and their cut bonds are capped with H. Its top was annealed with the learned potential PET-MAD-S 1.6, and r²SCAN+rVV10 then chose among several forms. The cell has r²SCAN+rVV10's own lattice constants. This is the cleaved face, whose threefold Si and twofold N atoms have states in the gap. The crystal's own narrow channels run straight through the slab, to its held back. For this record DFT relaxed all but the 60 held atoms of the slab's 123 (Si₄₅N₆₀H₁₈), in a periodic cell of 13.16 by 13.16 Å at 120° (1.50 nm²) that is 25 Å high. Any DFT that went into making the slab beforehand, as for its lattice constants, was done in our DFT code, another plane-wave PAW code.", "dft": "Plane-wave PAW DFT in VASP 6.6.1, with a cutoff of 500 eV, the Γ point alone, Gaussian smearing of 0.01 eV and a dipole correction. Each gas is one molecule in a box, at the same cutoff. The PAW datasets are VASP's C_GW_new, H_GW, N_GW_new and Si, whose projectors are applied in real space on slabs. Structures were converged on r²SCAN+rVV10's own forces, to 0.03 eV/Å unless a doubt says otherwise, by our optimiser, in which a learned potential only chooses the next point. Each energy is then a single point from a fresh start, with its total moment held at a whole number. Where a closed shell on a slab had orbitals that polarise easily, or a narrow gap, a start with opposed moments was tried too, and a triplet if that won, if the gap was narrow or, in r²SCAN+rVV10, if one atom had filled and empty levels close together. A molecule with a small gap was tried at other total moments. Other methods began from r²SCAN+rVV10's moments, and on a slab kept an open shell's total. The lowest state is given, and that search can miss a lower one. The values in HSE06-D3(BJ), rev-vdW-DF2 and RPBE are such single points on r²SCAN+rVV10's structures, and not those methods' own minima or saddles. RPBE has no dispersion term, so can put a state that dispersion binds, as it does a large adsorbed molecule, far too high. Short launches in RPBE start each run, seed its spins, and print the charges of r²SCAN+rVV10's orbitals, which they then hold still. Their energies and forces, of which VASP can warn, aren't used.", "search": "Paths were searched with the potential PET-MAD (PET-MAD-S 1.6, learned from r²SCAN without spin), with D3(BJ) added. From 6 choices of reacting atoms it relaxed 160 poses with the bonds half made, tried to climb from 32 of them to saddles, and drove the bonds from 52 other starts, and found 2 paths, repeats included. The choices were of these sorts: with the molecule's Si brought to an N atom bonded to two Si, and its N to a Si atom bonded to three N, across the bond between those; with the molecule's Si brought to an N atom bonded to two Si, and its N to a Si atom bonded to three N; with the molecule's Si brought to an N atom bonded to three Si, and its N to a Si atom bonded to three N, across the bond between those; with the molecule's Si brought to an N atom bonded to three Si, and its N to a Si atom bonded to three N. A second learned potential made 90 further searches for saddles and relaxed 200 poses of the adsorbed gas. One of the lowest paths was then tried in DFT. A lower path, or another reaction altogether, may exist. Any barrier between the gas and the path's start wasn't searched for in DFT."}, "known_errors": ["This sort of step missed our check against measurements. Against 2 measured activation energies of water's and methanol's sticking on Si(001), with zero-point terms added, r²SCAN+rVV10 was off by 0.45 eV on average (123% of their mean size), and too low in each. On the same structures the error was 0.27 eV (74%) in HSE06-D3(BJ), 0.33 eV (92%) in rev-vdW-DF2, 0.15 eV (40%) in RPBE. An apparent activation energy of sticking is only a rough measure of the saddle's energy from the gas. No precursor was checked. These checks, and any counts of repeated searches, are from calculations in our DFT code, another code. On our DFT code's structures for 81 cases, VASP's barriers and energies differed from that code's by a mean 0.016 eV in r²SCAN+rVV10 (1.4% of their mean size), by 0.009 eV or less in HSE06-D3(BJ) and RPBE (under 1%), and by 0.031 eV in rev-vdW-DF2 (3%). In the 38 quickest of 64 cases that were repeated whole, r²SCAN+rVV10's values differed by a median 0.013 eV (1%). But three of those searches ended with another path or site, and had values up to fourfold, or 1.5 eV, apart.", "In 97 random steps of this kind, searched with one potential, a second search with twice the tries found a path more than 0.1 eV lower, or one with no barrier, in 16, where barriers averaged 0.9 eV. Three slower ones hadn't ended, and neither search can find a mechanism that wasn't among its routes.", "In our DFT code, a finer k-mesh moved barriers and reaction energies by under 0.01 eV on average (under 1%), and by 0.17 eV at most.", "Energies are electronic ones, extrapolated to no smearing, with no zero-point, thermal or entropy terms and no spin–orbit coupling. They hold for this slab and coverage, and the slab's size wasn't varied for this case."], "doubts": ["Some of these results are doubtful; see the notes after them."], "reacting_bonds": {"site_and_mechanism": "with the molecule's Si brought to an N atom bonded to three Si, and its N to a Si atom bonded to three N, across the bond between those", "bonds_to_form": ["Si124–N96", "N131–Si87"], "bonds_to_break": ["Si124–N131"], "bonds_free_to_break_or_stay": ["N96–Si87"]}, "outcome": "No saddle was found, and the barrier is unknown. The atoms were dragged into the product's bonding, and fell out of it when they were let go.", "values": [{"quantity": "barrier", "definition": "No saddle was found, in r²SCAN+rVV10. The other methods didn't test that.", "eV": null}, {"quantity": "reaction energy to the lowest product found", "definition": "The same equation's energy, to the lowest product of a separate search over sites and conformers, which a learned potential proposed and DFT relaxed. No path to that product was calculated. This case's series take this value. Its route or site, before it relaxed: with the molecule's Si brought to an N atom bonded to two Si, and its N to a Si atom bonded to three N, across the bond between those. In it Si89 is bonded to N131, N83, N101 and N95; N101 is bonded to Si124, Si89 and Si65; Si124 is bonded to H125, H127, H126 and N101; N131 is bonded to C132, C129 and Si89.", "eV": {"r²SCAN+rVV10": -3.6, "HSE06-D3(BJ)": -3.83, "rev-vdW-DF2": -3.31, "RPBE": -1.49}, "agreement": "The slab's 3 methods with dispersion agree on the sign, and span 0.52 eV, or 14% of r²SCAN+rVV10's value. RPBE, without dispersion, has the same sign as r²SCAN+rVV10."}], "notes": ["HSE06-D3(BJ)'s exact exchange is on VASP's coarser grid (PRECFOCK = Fast). "], "states": {"about": "All of these are r²SCAN+rVV10's, unless a key names another method. An atom's number is its place in the cell, and a bonded neighbour is any atom within about 1.3 times the sum of the covalent radii, which at a saddle can be a mere contact. Energies count from the surface before the step, with any arriving gas far away. Stiff vibrations are the harmonic ones above 1300 cm⁻¹, of the atoms around the reacting bonds alone. A slab's gap and edges are those of the whole thin slab at its k-points, surface states and underside included, so they aren't the material's own. Where a molecule has no bound empty level, its LUMO is a state of its box. The dipole is the whole cell's, and is positive where its positive end is on top. Bader's charges are from VASP's smooth valence density, in basins that critic2 found, and in tests lay up to 0.23 e from those of our DFT code (about 6% of Si's, and 10% of H's). ", "in_order": [{"state": "the surface before the step", "is": "a minimum", "lengths_Å": {"N96–Si87": 1.74}, "bonded_neighbours_Å": {"Si87": "N98 1.60, N81 1.70, N96 1.74", "N96": "Si93 1.74, Si87 1.74, Si90 1.74"}, "bader_charges_e": {"Si87": 2.91, "N96": -2.29}, "gap_eV": {"r²SCAN+rVV10": 2.87, "HSE06-D3(BJ)": 3.77}, "band_edges_from_the_vacuum_eV": {"r²SCAN+rVV10": {"highest_filled": -6.21, "lowest_empty": -3.34}, "HSE06-D3(BJ)": {"highest_filled": -6.76, "lowest_empty": -2.99}}, "dipole_e_Å": -1.16}, {"state": "the arriving gas", "is": "a molecule of SiC₆H₁₇N", "lengths_Å": {"Si124–N131": 1.72}, "stiff_vibrations_per_cm": [1367, 1401, 2144, 2209, 2221, 2992, 3025], "bonded_neighbours_Å": {"Si124": "H126 1.48, H127 1.48, H125 1.49, N131 1.72", "N131": "C129 1.47, C132 1.47, Si124 1.72"}, "bader_charges_e": {"Si124": 2.74, "N131": -1.56}, "homo_lumo_gap_eV": {"r²SCAN+rVV10": 4.94, "HSE06-D3(BJ)": 5.33}}, {"state": "the path's start", "is": "a minimum", "energy_eV": -3.84, "lengths_Å": {"Si124–N96": 3.07, "N131–Si87": 1.71, "Si124–N131": 3.25, "N96–Si87": 1.79}, "stiff_vibrations_per_cm": [1381, 1430, 1730, 2312, 2340, 3022, 3065], "bonded_neighbours_Å": {"Si87": "N131 1.71, N81 1.76, N98 1.76, N96 1.79", "N96": "Si90 1.70, Si93 1.76, Si87 1.79", "Si124": "H125 1.46, H127 1.47, H126 1.62, N98 1.72, Si93 2.91", "N131": "C129 1.48, C132 1.49, Si87 1.71"}, "bader_charges_e": {"Si87": 3.07, "N96": -2.29, "Si124": 2.7, "N131": -1.54, "sum over the atoms from the gas": 0.02}, "gap_eV": {"r²SCAN+rVV10": 2.46, "HSE06-D3(BJ)": 3.42}, "dipole_e_Å": -0.62, "other_bonds_since_the_reactants": "Si93–Si124, Si93–H126 and N98–Si124 formed"}, {"state": "the path's end", "is": "no minimum, but the point to which the atoms were dragged", "energy_eV": -2.77, "lengths_Å": {"Si124–N96": 2.33, "N131–Si87": 1.72, "Si124–N131": 3.18, "N96–Si87": 1.85}, "other_bonds_since_the_reactants": "Si93–H126 and N98–Si124 formed"}]}, "structures": {"about": "Positions in Å of the reacting groups and the atoms that hold them, with the vacuum along +z. The slab is periodic in its plane, so two bonded atoms may be printed a cell apart. The minima and saddles are r²SCAN+rVV10's.", "the path's start": "N81 8.48 5.17 11.64; Si87 8.06 5.93 13.16; Si90 10.39 7.58 12.76; Si93 7.83 9.02 12.89; N96 8.76 7.57 13.23; N98 6.34 6.32 13.04; Si124 5.90 7.39 14.31; H125 4.47 7.65 14.47; H126 6.62 8.80 14.01; H127 6.63 7.19 15.57; C128 10.48 4.46 15.66; C129 9.34 5.48 15.59; C130 8.87 5.86 17.00; N131 8.22 5.14 14.67; C132 7.24 4.08 15.03; C133 7.81 2.87 15.77; C134 6.00 4.55 15.81; H135 10.27 3.65 16.36; H136 10.68 4.03 14.67; H137 11.38 4.97 16.00; H138 9.77 6.38 15.17; H139 8.43 5.01 17.53; H140 8.14 6.67 16.98; H141 9.73 6.19 17.58; H142 6.86 3.71 14.07; H143 8.75 2.54 15.33; H144 7.08 2.05 15.71; H145 7.97 3.08 16.83; H146 5.33 5.19 15.22; H147 5.41 3.66 16.07; H148 6.25 5.08 16.73"}, "notes_on_the_results": {"doubts": ["The path's start is a minimum at -3.84 eV in r²SCAN+rVV10, in which Si124–N131 parted already. No saddle was located for that, and the path covers only the way on from there."]}, "run_times": ["search for the step's paths with the learned potential PET-MAD and D3(BJ) (148 atoms): 15,324 s on 16 vCPUs (AMD EPYC).", "first guesses at the step's saddles with the learned potential PET-MAD and D3(BJ) (148 atoms): 646 s on 16 vCPUs (AMD EPYC).", "searches for saddles and their ends with a learned potential, and not DFT, 2 runs (148 atoms): 16 to 891 s each on one shared H100.", "relaxations with a learned potential, and not DFT, 2 runs (148 atoms): 35 to 40 s each on one shared H100.", "checks of the proposed structures with the learned potential PET-MAD and D3(BJ), 2 runs (148 atoms): 35 to 45 s each on 8 vCPUs (AMD EPYC).", "r²SCAN+rVV10 relaxation in VASP, with the learned potential PET-MAD choosing the steps, 9 runs (123 to 148 atoms): 341 to 1,134 s each on 32 vCPUs (AMD EPYC, Intel Xeon).", "r²SCAN+rVV10 single point in VASP, after a rough start in RPBE, 11 runs (123 to 148 atoms): 268 to 503 s each on 32 vCPUs (AMD EPYC, Intel Xeon).", "r²SCAN+rVV10 relaxation of a molecule in VASP, with the learned potential PET-MAD choosing the steps (25 atoms): 618 s on 8 vCPUs (Intel Xeon).", "r²SCAN+rVV10 single point of a molecule in VASP, after a rough start in RPBE (25 atoms): 354 s on 8 vCPUs (AMD EPYC).", "r²SCAN+rVV10 search for saddles and their ends in VASP, with the learned potential PET-MAD choosing the steps (148 atoms): 2,588 s on 32 vCPUs (AMD EPYC).", "search for the lowest product with the learned potential PET-MAD and D3(BJ) (148 atoms): 625 s on 16 vCPUs (AMD EPYC).", "rev-vdW-DF2 single point in VASP, after a rough start in RPBE, 3 runs (123 to 148 atoms): 155 to 481 s each on 16 vCPUs (AMD EPYC, Intel Xeon).", "RPBE single point in VASP, after a rough start in RPBE, 3 runs (123 to 148 atoms): 122 to 345 s each on 16 vCPUs (AMD EPYC, Intel Xeon).", "HSE06-D3(BJ) single point in VASP, after a rough start in RPBE, 3 runs (123 to 148 atoms): 502 to 702 s each on 32 vCPUs (AMD EPYC).", "rev-vdW-DF2 single point of a molecule in VASP, after a rough start in RPBE (25 atoms): 179 s on 8 vCPUs (AMD EPYC).", "RPBE single point of a molecule in VASP, after a rough start in RPBE (25 atoms): 101 s on 8 vCPUs (AMD EPYC).", "HSE06-D3(BJ) single point of a molecule in VASP, after a rough start in RPBE (25 atoms): 85 s on 8 vCPUs (AMD EPYC).", "r²SCAN+rVV10 force constants by finite differences in VASP (25 atoms): 5,791 s on 8 vCPUs (AMD EPYC).", "r²SCAN+rVV10 force constants by finite differences in VASP, 2 runs (123 to 148 atoms): 3,551 to 5,374 s each on 32 vCPUs (AMD EPYC)."]}